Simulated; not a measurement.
{"formula": "Rb2MgH3F", "space_group": "Immm", "property": "effective masses", "method": {"name": "r²SCAN without spin–orbit coupling or phonons, as the bare bands' conductivity masses, averaged over each edge's carriers at 300 K", "program": "The DFT code and BoltzTraP2 26.3.1", "known_error": "In our tests against HSE06 with spin–orbit coupling, r²SCAN's mean masses were 8% off for the electrons of 12 semiconductors and 13% off for the holes of nine, which were mostly too light."}, "notes": ["A carrier's mass is the harmonic mean over directions.", "The distance to the next band is the least at one k-point, among the states within 0.1 eV of the edge.", "Coordinates of k are in the reciprocal axes of the conventional cell.", "The remaining notes are on the crystal's structure and ground state.", "The gap in r²SCAN is typically 20 to 30% too narrow, by our tests."], "structure": {"cell": {"a": 4.127, "b": 4.145, "c": 14.068}, "sites": [["Rb", "4i", 0, 0, 0.3563], ["Mg", "2a", 0, 0, 0], ["H", "2b", 0, 0.5, 0.5], ["H", "4i", 0, 0, 0.1408], ["F", "2d", 0.5, 0, 0.5]], "relaxed_in": "r²SCAN", "starting_structure": "a calculated one from the Alexandria database"}, "values": {"electron_mass_mₑ": 0.57, "electron_masses_by_direction_mₑ": {"along c": 0.5, "along a": 0.6, "along b": 0.62}, "electron_density_of_states_mass_mₑ": 0.93, "effective_density_of_conduction_states_at_300_K_per_cm3": 2.3e+19, "conduction_bottom_at": "zone-boundary point k = (0.5, 0, 0.5)", "distance_to_the_next_conduction_band_eV": 0.64, "hole_mass_mₑ": 1.8, "hole_masses_by_direction_mₑ": {"along a": 0.81, "along b": 2.7, "along c": 25}, "hole_density_of_states_mass_mₑ": 3.7, "effective_density_of_valence_states_at_300_K_per_cm3": 1.8e+20, "valence_top_at": "zone-boundary point k = (0, 0.5, 0.5)", "distance_to_the_next_valence_band_eV": 0.68}, "ground_state": {"method": "r²SCAN", "program": "dft", "energy_above_hull_meV_per_atom": 12, "magnetic_order": "none"}, "run_times": {"this_property": ["r²SCAN single point with band energies, 3 runs (7 atoms, 72 k-points): from 5 s (bands at 77 k-points) to 10 s (bands at 255 k-points) on 4 vCPUs (Intel Xeon), summing to 22 s.", "r²SCAN single point with band energies, 3 runs (7 atoms, 72 k-points): from 5 s (bands at 320 k-points) to 7 s (bands at 279 k-points) on 16 vCPUs, summing to 18 s.", "BoltzTraP2, band interpolation and Boltzmann transport (7 atoms, 3 bands, 644 irreducible k-points): 23 s on 4 vCPUs (Intel Xeon).", "Together these used 7.8 vCPU-minutes."]}}